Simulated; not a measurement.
{"formula": "NbGe", "space_group": "P2_13", "property": "Bader charges", "method": {"name": "r²SCAN, with Bader's analysis of the density", "program": "our DFT code", "known_error": "In our tests on over 100 crystals, our DFT code's and VASP's mean charges of an element differed by 0.01 e in the median, and by about 0.3 e at most, in perchlorates, where our DFT code's match a calculation with all the electrons."}, "notes": ["A Bader charge is not an oxidation state: in a salt it's usually smaller, and in an alloy it also counts how the atoms share the space.", "Our own script averages the atoms' charges, and gives any maximum of the density on a bond between two like atoms of a non-metal or metalloid to those atoms.", "Electrons between the atoms, as in an electride, count as an atom's unless the density has a maximum there."], "values": {"mean_charges_e": {"Nb": 0.86, "Ge": -0.86}, "mean_basin_volumes_Å3": {"Nb": 15.4, "Ge": 18.5}}, "structure": {"cell": {"a": 5.136}, "sites": [["Nb", "4a", 0.111, 0.111, 0.111], ["Ge", "4a", 0.4033, 0.4033, 0.4033]], "relaxed_in": "r²SCAN", "starting_structure": "a calculated one from the Alexandria database"}, "ground_state": {"method": "r²SCAN", "program": "our DFT code", "energy_above_hull_meV_per_atom": 69, "magnetic_order": "none"}, "run_times": {"this_property": ["Our DFT code, r²SCAN single point with Bader charges (8 atoms, 686 k-points): 26 s on 4 vCPUs (AMD EPYC)."]}}